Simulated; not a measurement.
{"formula": "Eu2I3Br", "space_group": "P3m1", "property": "electric field gradients and quadrupole couplings", "method": {"name": "r²SCAN+rVV10", "program": "dft", "known_error": "In our tests on 74 crystals, none a known magnet or with a U, 83 quadrupole couplings lay typically 10% from the measured ones, but small ones can be far off, and in four salts with nearly degenerate d orbitals Fe's Mössbauer splittings were mostly 1.6 to 3 times too large."}, "notes": ["The gradients are for atoms at rest. Vzz is the tensor's principal value of largest size. A coupling is the size of eQVzz/h, for the isotope's tabulated quadrupole moment Q (Stone, IAEA, INDC(NDS)-0833, 2021). A site's number counts its element's sites in the structure's order.", "Spin–orbit coupling is left out, which can move the gradients at and beside Eu and I. In our tests it moved some heavy elements' by next to nothing, and Bi's in Bi₂Se₃ by over half.", "We haven't compared a gradient at Eu with measurement, so the known error doesn't cover it.", "The gradients are those of the magnetic state, whose order, uneven filling of the orbitals or slight distortion can give a site a gradient or an asymmetry that the structure's symmetry forbids. Where it makes a site's atoms differ, the largest is given. An NQR line leaves out the hyperfine field of that order, which would split it.", "The remaining notes are on the crystal's structure and ground state.", "r²SCAN can make the volume of a compound of divalent Eu 5% too small.", "r²SCAN puts europium's filled 4f states too high, so the real gap may be much wider than r²SCAN's.", "With spin–orbit coupling a gap in r²SCAN+rVV10 is usually too narrow, so it needn't be nearer the real one than the gap without.", "r²SCAN+rVV10 can choose the wrong magnetic order, or give one to a crystal that really has none."], "caution": "The crystal's structure or ground state is in some doubt; see the notes after the results.", "structure": {"cell": {"a": 4.607, "c": 26.904}, "sites": [["Eu", "1a", 0, 0, 0], ["Eu", "1a", 0, 0, 0.262], ["Eu", "1b", "1/3", "2/3", 0.4761], ["Eu", "1b", "1/3", "2/3", 0.7382], ["I", "1a", 0, 0, 0.5451], ["I", "1a", 0, 0, 0.8065], ["I", "1b", "1/3", "2/3", 0.0684], ["I", "1c", "2/3", "1/3", 0.1933], ["I", "1c", "2/3", "1/3", 0.67], ["I", "1c", "2/3", "1/3", 0.9319], ["Br", "1b", "1/3", "2/3", 0.3168], ["Br", "1c", "2/3", "1/3", 0.422]], "relaxed_in": "r²SCAN+rVV10", "starting_structure": "a calculated one from the Open Quantum Materials Database"}, "values": {"sites": {"Eu1": {"Vzz_1e21_V_per_m2": 0.81, "asymmetry": 0.0, "isotope": "151Eu", "quadrupole_coupling_size_MHz": 17.7, "highest_NQR_line_MHz": 5.32}, "Eu2": {"Vzz_1e21_V_per_m2": 4.6, "asymmetry": 0.0, "isotope": "151Eu", "quadrupole_coupling_size_MHz": 100, "highest_NQR_line_MHz": 30.1}, "Eu3": {"Vzz_1e21_V_per_m2": 4.76, "asymmetry": 0.0, "isotope": "151Eu", "quadrupole_coupling_size_MHz": 104, "highest_NQR_line_MHz": 31.2}, "Eu4": {"Vzz_1e21_V_per_m2": 0.78, "asymmetry": 0.0, "isotope": "151Eu", "quadrupole_coupling_size_MHz": 17.0, "highest_NQR_line_MHz": 5.1}, "I1": {"Vzz_1e21_V_per_m2": -0.93, "asymmetry": 0.0, "isotope": "127I", "quadrupole_coupling_size_MHz": 15.5, "highest_NQR_line_MHz": 4.65}, "I2": {"Vzz_1e21_V_per_m2": -0.77, "asymmetry": 0.0, "isotope": "127I", "quadrupole_coupling_size_MHz": 12.8, "highest_NQR_line_MHz": 3.84}, "I3": {"Vzz_1e21_V_per_m2": -0.88, "asymmetry": 0.0, "isotope": "127I", "quadrupole_coupling_size_MHz": 14.6, "highest_NQR_line_MHz": 4.38}, "I4": {"Vzz_1e21_V_per_m2": -1.02, "asymmetry": 0.0, "isotope": "127I", "quadrupole_coupling_size_MHz": 17.0, "highest_NQR_line_MHz": 5.09}, "I5": {"Vzz_1e21_V_per_m2": -0.92, "asymmetry": 0.0, "isotope": "127I", "quadrupole_coupling_size_MHz": 15.2, "highest_NQR_line_MHz": 4.57}, "I6": {"Vzz_1e21_V_per_m2": -0.89, "asymmetry": 0.0, "isotope": "127I", "quadrupole_coupling_size_MHz": 14.8, "highest_NQR_line_MHz": 4.45}, "Br1": {"Vzz_1e21_V_per_m2": -3.23, "asymmetry": 0.0, "Vzz_axis": "along c", "isotope": "79Br", "quadrupole_coupling_size_MHz": 24.1, "highest_NQR_line_MHz": 12.1}, "Br2": {"Vzz_1e21_V_per_m2": -4.44, "asymmetry": 0.0, "Vzz_axis": "along c", "isotope": "79Br", "quadrupole_coupling_size_MHz": 33.1, "highest_NQR_line_MHz": 16.6}}}, "ground_state": {"method": "r²SCAN+rVV10", "program": "dft", "energy_above_hull_meV_per_atom": 40, "magnetic_order": "ferromagnetic", "kind_of_order_is_decided_in_this_method": false}, "notes_on_the_results": {"notes": ["By Löwdin's projections, Br1's p orbital along the axis of Vzz holds 1.82 electrons, and the two across it 1.79 each on average; Br2's p orbital along the axis of Vzz holds 1.83 electrons, and the two across it 1.79 each on average. These counts move charge from anions to cations, so they compare only between sites with like neighbours, and to about 0.03 electron. In our tests an imbalance of under 0.2 electron followed the gradient poorly.", "The remaining notes are on the crystal's structure and ground state.", "The crystal's relaxation moved far from the starting structure.", "The magnetic order is undecided, since the lowest states are too close to rank with confidence."]}, "run_times": {"this_property": ["r²SCAN+rVV10 single point with electric field gradients (12 atoms, 128 k-points, spin-polarised): 1.7 min on 16 vCPUs (Intel Xeon).", "r²SCAN+rVV10 single point (12 atoms, 128 k-points, spin-polarised): 44 s on 16 vCPUs (AMD EPYC).", "Together these used 39 vCPU-minutes."]}}